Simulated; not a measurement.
{"formula": "Cu3Sn", "space_group": "Cmcm", "property": "lattice thermal conductivity", "of": {"temperature_K": 300}, "method": {"name": "the phonons' Boltzmann equation with three-phonon, four-phonon and isotope scattering but none by electrons, and wave-like tunnelling between branches, on forces from r²SCAN", "program": "The DFT code, phono3py 4.13 and FourPhonon 1.3, with our own scripts for the force constants", "known_error": "In our test on six metals, against the lattice's part in published calculations that have the electrons' scattering, three came within 15% and three were about 2 to 4 times too high, and four carbides and nitrides that we checked for their high values were 4 to 9 times too high."}, "notes": ["The conductivity is a mean over directions, for the perfect lattice as it is at 0 K, whether or not that survives to this temperature.", "The force constants were fitted to the forces in 36 randomly displaced supercells, without the long-range forces of Born charges, which need a gap.", "In r²SCAN the crystal has no gap, or one of under 0.1 eV. Heat that electrons carry, which is most of a good metal's, is left out, and so is their scattering of phonons. In our test, InAs, InSb and black phosphorus, whose calculated gaps are under 0.1 eV, came within 13% of their measured conductivities. Cu, TiC and θ-TaN came within 15% of the lattice's part in published calculations that have that scattering, but W was 4 times as high. Al was about 2 to 3.5 times as high as published even without it.", "The strongest bonds set the cubic forces' share, which says little of a loosely held atom.", "The carriers' medians are weighted by the heat that each mode carries, and that of the free path needn't be the product of the other two. These medians follow whichever modes still carry the heat, so more scattering can raise them.", "Branches are counted from the lowest at each wavevector.", "The phonons' mesh has 150 wavevectors, and a listed mode's share of the heat is that of all its equivalent wavevectors together. The modes nearest Γ also stand for the longer waves that the mesh misses, so their shares, and those of the lowest frequencies, depend on the mesh.", "Tunnelling between branches is in the conductivity, and is left out of the shares of the heat and of the medians. Tunnelling isn't calculated again for any figure in grains, with one isotope or without four-phonon scattering.", "The grains' walls are taken to scatter every phonon.", "This cell is nearly made up of copies of a smaller one, whose branches it folds together, so tunnelling's share isn't settled. In our test, on structures that a learned potential relaxed and with its forces, practically pure MgO, Si and AlN in cells of 16 to 64 atoms got 11 to 25% less conductivity than in their own cells, and up to 22% of it counted as tunnelling, against under 1%.", "The heat capacity and the diffusivity too are the vibrations' alone.", "The supercells' electrons are smeared by 0.2 eV, which weakens any anomaly that comes from the Fermi surface.", "Wavevectors q are in the reciprocal axes of the conventional cell.", "The values leave out spin–orbit coupling.", "The remaining notes are on the crystal's structure and ground state.", "r²SCAN puts grey tin, the reference for Sn, about 0.1 eV per atom too far below white tin, the metal (against the real difference in Mehl et al., arXiv:2010.07168). So a metal's formation energy can be about 0.1 eV too high for each Sn atom, as our fit to measured intermetallics also finds, with a wide scatter. That changes its energy above the hull only where elemental Sn is a competing phase."], "caution": "Some of these results are doubtful; see the notes after them.", "values": {"conductivity_W_per_m_K": 1.5, "conductivity_by_axis_W_per_m_K": null, "isotopically_pure_conductivity_W_per_m_K": 1.5, "conductivity_in_100_nm_grains_W_per_m_K": 1.5, "lattice_thermal_diffusivity_mm2_per_s": 0.54, "isochoric_heat_capacity_MJ_per_m3_K": 2.84, "heat_carriers": {"median_free_path_nm": 6.5, "median_speed_km_per_s": 1.9, "median_lifetime_ps": 3.3, "percent_of_heat_capacity_that_carries_half_the_heat": 0.9}, "frequency_below_which_heat_is_carried_cm-1": {"50%": 51, "90%": 150}, "percent_of_heat_by_frequency_cm-1": {"0 to 20": 10, "20 to 40": 28, "40 to 60": 22, "60 to 80": 11, "80 to 100": 6, "100 to 120": 4, "120 to 140": 4, "140 to 160": 8, "160 to 180": 3, "over 180": 3}, "percent_of_heat_by_branch": {"1": 7, "2": 11, "3": 16, "4": 5, "5": 5, "6": 2, "7 to 120": 54}, "modes_that_carry_the_most_heat": [{"branch": 9, "at": "q = (1/5, 1/3, 0)", "equivalent_wavevectors": 4, "frequency_cm-1": 51, "speed_km_per_s": 3.7, "lifetime_ps": 6.0, "percent_of_heat": 3.6}, {"branch": 3, "at": "q = (0, 1/3, 0)", "equivalent_wavevectors": 2, "frequency_cm-1": 9, "speed_km_per_s": 4.0, "lifetime_ps": 120, "percent_of_heat": 3.2}, {"branch": 9, "at": "q = (1/5, 2/3, 0)", "equivalent_wavevectors": 4, "frequency_cm-1": 53, "speed_km_per_s": 3.6, "lifetime_ps": 4.9, "percent_of_heat": 2.4}, {"branch": 2, "at": "q = (0, 1/3, 0)", "equivalent_wavevectors": 2, "frequency_cm-1": 6, "speed_km_per_s": 2.5, "lifetime_ps": 230, "percent_of_heat": 2.2}, {"branch": 3, "at": "q = (1/5, 1/3, 0)", "equivalent_wavevectors": 4, "frequency_cm-1": 31, "speed_km_per_s": 2.3, "lifetime_ps": 9.2, "percent_of_heat": 2.2}, {"branch": 9, "at": "q = (1/5, 0, 0)", "equivalent_wavevectors": 2, "frequency_cm-1": 50, "speed_km_per_s": 3.8, "lifetime_ps": 6.3, "percent_of_heat": 2.2}, {"branch": 3, "at": "q = (0, 1/3, 1/5)", "equivalent_wavevectors": 4, "frequency_cm-1": 37, "speed_km_per_s": 2.3, "lifetime_ps": 5.8, "percent_of_heat": 1.9}, {"branch": 2, "at": "q = (0, 1/3, 1/5)", "equivalent_wavevectors": 4, "frequency_cm-1": 37, "speed_km_per_s": 2.2, "lifetime_ps": 5.8, "percent_of_heat": 1.8}], "heat_capacity_weighted_anharmonic_linewidth_percent_of_frequency": 5.2, "cubic_forces_at_classical_thermal_displacements_percent_of_harmonic": 23, "four_phonon_percent_of_heat_carrying_phonons_scattering": 13, "tunnelling_percent_of_conductivity": null}, "measured": ["Measured on Cu3Sn (ε): thermal conductivity 70.4 W/(m K) (298 K).", "Measured on Cu3Sn (ε, orthorhombic, Cmcm): thermal conductivity 0.704 W/(cm K).", "Measured on Cu3Sn (phase not stated): thermal conductivity 70.4 W/(m K)."], "structure": {"cell": {"a": 5.496, "b": 47.866, "c": 4.269}, "sites": [["Cu", "4c", 0, 0.0301, 0.25], ["Cu", "4c", 0, 0.1291, 0.25], ["Cu", "4c", 0, 0.2295, 0.25], ["Cu", "4c", 0, 0.3298, 0.25], ["Cu", "4c", 0, 0.4306, 0.25], ["Cu", "8g", 0.2366, 0.9843, 0.25], ["Cu", "8g", 0.2429, 0.5843, 0.25], ["Cu", "8g", 0.2451, 0.6845, 0.25], ["Cu", "8g", 0.2464, 0.7846, 0.25], ["Cu", "8g", 0.2486, 0.8845, 0.25], ["Sn", "4c", 0, 0.534, 0.25], ["Sn", "4c", 0, 0.6345, 0.25], ["Sn", "4c", 0, 0.7346, 0.25], ["Sn", "4c", 0, 0.8344, 0.25], ["Sn", "4c", 0, 0.9335, 0.25]], "relaxed_in": "r²SCAN", "starting_structure": "a measured one from the Crystallography Open Database"}, "ground_state": {"method": "r²SCAN", "program": "dft", "energy_above_hull_meV_per_atom": 31, "magnetic_order": "none"}, "notes_on_the_results": {"notes": ["The values by direction aren't settled, since the mesh of phonons is too coarse for them.", "The conductivity would be 10% higher without four-phonon scattering, and 1% lower in the relaxation-time approximation.", "Our own correction for the longest sound waves, which phono3py's mesh samples poorly, has taken 18% off the conductivity.", "At 300 K its phonons are strongly damped. Heat then also shifts their frequencies, which is left out, and can change the value by a third or more.", "A separate calculation of its harmonic spectrum, by frozen waves, found no imaginary mode at its own wavevectors."]}, "run_times": {"this_property": ["Drawing of randomly displaced supercells: 3 s on 4 vCPUs (Intel Xeon).", "r²SCAN single point, 32 runs: from 5.9 min (120 atoms, 12 k-points) to 1.8 h (160 atoms, 12 k-points) on 16 vCPUs, summing to 24 h.", "r²SCAN single point, 8 runs: from 20 min (200 atoms, 24 k-points) to 1.9 h (200 atoms, 8 k-points) on 32 vCPUs, summing to 6.2 h.", "phono3py and FourPhonon, phonon Boltzmann transport with three-phonon scattering and randomly sampled four-phonon processes, after a fit of force constants to given forces (40 atoms, 150 three-phonon q-points): 16 min on 16 vCPUs (AMD EPYC).", "Together these used 593 vCPU-hours."]}}